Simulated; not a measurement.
{"formula": "Na2SiN2", "space_group": "Ibam", "property": "Bader charges", "method": {"name": "r²SCAN, with Bader's analysis of the density", "program": "our DFT code", "known_error": "In our tests on over 100 crystals, our DFT code's and VASP's mean charges of an element differed by 0.01 e in the median, and by about 0.3 e at most, in perchlorates, where our DFT code's match a calculation with all the electrons."}, "notes": ["A Bader charge is not an oxidation state: in a salt it's usually smaller, and in an alloy it also counts how the atoms share the space.", "Our own script averages the atoms' charges, and gives any maximum of the density on a bond between two like atoms of a non-metal or metalloid to those atoms.", "The remaining notes are on the crystal's structure and ground state.", "The gap in r²SCAN is typically 20 to 30% too narrow, by our tests."], "structure": {"cell": {"a": 5.472, "b": 9.411, "c": 4.811}, "sites": [["Na", "8j", 0.1161, 0.3433, 0], ["Si", "4a", 0, 0, 0.25], ["N", "8j", 0.1748, 0.0925, 0]], "relaxed_in": "r²SCAN", "starting_structure": "a calculated one, made by putting other elements into a structure from the Materials Project or the Crystallography Open Database and relaxing it with the learned potential PET-OMat"}, "values": {"mean_charges_e": {"Na": 0.84, "Si": 3.09, "N": -2.39}, "mean_basin_volumes_Å3": {"Na": 8.7, "Si": 3.5, "N": 20.5}}, "ground_state": {"method": "r²SCAN", "program": "our DFT code", "energy_above_hull_meV_per_atom": 0, "magnetic_order": "none"}, "run_times": {"this_property": ["Our DFT code, r²SCAN single point with Bader charges (10 atoms, 300 k-points): 23 s on 4 vCPUs (Intel Xeon)."]}}